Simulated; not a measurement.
{"molecule": "FeF2(CO)", "what": "How carbonyldifluoroiron ionises, takes up an electron and breaks into ions, in the gas", "formula": "CF2FeO", "ligands": {"CO": "carbonyl"}, "about": "Each species is calculated as one molecule in vacuum, in its lowest form found. Molecules are chosen to fill series, and some have never been made.", "series": ["The ions of Fe(CO)X2, in the gas", "The ions of FeFₙ(CO), in the gas", "The ions of FeF2(CO)ₙ, in the gas", "Ions by the loss of X from Fe(CO)X2, in the gas", "Ions by the loss of F from FeF2(CO)ₙ, in the gas", "Ions by the loss of CO from Fe(CO)X2, in the gas", "Ions by the loss of CO from FeFₙ(CO), in the gas", "Ions by the loss of CO from FeF2(CO)ₙ, in the gas"], "method": {"program": "PySCF 2.15.1, with density fitting. Our own code converges most of its orbitals, by direct minimisation, moves the atoms, and does some of its sums in a faster order.", "structures": "Relaxed in ωB97X-D3(BJ) and def2-TZVP (def2-SVP on C and H past 12 atoms), with core potentials beyond Kr, and with diffuse s and p functions for an anion. Differences of its forces gave the harmonic vibrations. Hirshfeld's charges and spins rest on spherical, spin-restricted Hartree–Fock atoms in their ground configurations, with fractional fillings.", "search": "A neutral's shapes, conformers and spins were searched with the learned potential OrbMol-v2, and then with DFT. Each ion was relaxed in its likely spins, first in def2-SVP, from the neutral's structure, from forms that the potential proposed and, with up to 8 atoms, from stretched and bent ones. It's the lowest form that any start reached, even if its bonds changed. Other isomers weren't searched for, and may lie lower. For FeF2(CO), a low form with other bonds that the search had passed over was then tried in ωB97M-V. Whatever its spin, such a further form is given only if, with the shared terms, it's over 0.05 eV below the first in ωB97M-V, and below it in another functional too.", "energies": "Differences of single points on those structures, with all electrons and scalar relativity (X2C), in x2c-TZVPPall with diffuse s, p and d functions (on H, x2c-TZVPall with a diffuse s). Each electronic state is the lowest found in ωB97X-D3(BJ), and the other methods start from it. Open shells are unrestricted, and so is a singlet where that was found to lower it. The main method is ωB97M-V, whose VV10 term is added after convergence, and B2GP-PLYP is a double hybrid. Each species has the spin that is lowest in ωB97M-V, unless all three other functionals put another lower. PBE0, and r²SCAN more so, tend to spread a hole or an extra electron too widely, which makes such ions too stable. An anion counts only if it holds its electron, in ωB97M-V and at its own structure, since the energy of one that doesn't depends on the basis.", "CCSD(T)": "On BHandHLYP's determinant of the same state, in x2c-QZVPPall with diffuse s to f functions (on H, x2c-TZVPPall with diffuse s and p). The empty orbitals are cut to the natural ones with fillings over about 10⁻⁴, and MP2 adds the rest. The valence is correlated, with the outer core of groups 1 to 12 and the filled d shell of groups 13 and 14. It isn't extrapolated to a complete basis.", "shared_terms": "Every method's value includes the same spin–orbit shift, from two-component X2C with Boettger's screening, in a split-valence basis, with 30% exact and 70% non-collinear Slater exchange, whose spin part is scaled where a transition metal's spin would otherwise change. In tests that scaling itself lowered a state by up to 0.14 eV (2% of an ionisation energy), and which states had it isn't recorded. The shift can also miss much of a degenerate level's lowering, which matters most in small radicals of heavy metals. Adiabatic values and thresholds are for 0 K, with the same unscaled zero-point energies. Vertical ones have none. An affinity is positive where the anion lies below the neutral.", "neutrals_whose_search_was_refined_in_PBE0-D3(BJ)_in_dft": ["FeF2", "CO"]}, "checks_against_measurements": ["On 24 measured vertical ionisation energies of transition metals' compounds (d⁰ and d¹⁰ halides and oxides, metallocenes and two carbonyls), ωB97M-V is off by a mean of 0.22 eV (2.3%), which passes the limit of 5% that was set beforehand, as do its trends. It had no case like this one, so this counts as unchecked.", "On 23 measured adiabatic ionisation energies of transition metals' compounds (small oxides, carbonyls, Cp compounds and three monofluorides), ωB97M-V is off by a mean of 0.22 eV (2.9%), which passes the limit of 5% that was set beforehand, as do its trends. It had no case like this one, so this counts as unchecked.", "On 36 measured adiabatic electron affinities of transition metals' compounds (mostly oxides and carbonyls, with only two halides), ωB97M-V is off by a mean of 0.20 eV (9.8%), which passes the limit of 12% that was set beforehand, as do its trends. It had no case like this one, so this counts as unchecked.", "On 14 measured vertical detachment energies (two thirds of them of metal halides' closed-shell anions), ωB97M-V is off by a mean of 0.13 eV (2.7%), but that is too few to judge. It gave no value for 1 more. Its mean signed error is -2.0%, and its largest is 0.22 eV. Its differences between related molecules are 17% off, and 5 of the 5 that are clearly not zero have the right sign. The other methods' mean errors are PBE0-D3(BJ) 11.1% on 14, r²SCAN-D4 15.0% on 14, B2GP-PLYP-D3(BJ) 5.4% on 14, CCSD(T) 1.2% on 14.", "On 16 measured thresholds of dissociative ionisation (of halomethanes, three hydrides and three carbonyls), ωB97M-V is off by a mean of 0.25 eV (2.1%), which passes the limit of 3% that was set beforehand, as do its trends. It had no case like this one, so this counts as unchecked.", "Vertical affinities and the other thresholds have no check of their own."], "check_of_the_search": "120 of these molecules, of up to 25 atoms, were drawn at random and calculated again from other starts, with twice the search. Of 63 main-group ones, 59 kept their ionisation energies and adiabatic affinity within 0.05 eV (about 0.5% of an ionisation energy), and in 1 a value changed by over 0.2 eV or only one search found the ion. Of 57 with a transition metal, 54 kept their ionisation energies and adiabatic affinity within 0.05 eV (about 0.5% of an ionisation energy), and in none a value changed by over 0.2 eV or only one search found the ion.", "check_in_a_second_code": "Psi4 1.11 repeated ωB97M-V's single points for 56 small molecules drawn at random, from its own first guess and with no search for the electronic state. Of 99 adiabatic ionisation energies and affinities, 88 agree within 0.02 eV (about 0.2% of an ionisation energy, or 1% of an affinity), and 9 differ by over 0.1 eV. In 8 of those Psi4's total energies are the higher, as they would be if it stopped in a higher state. The median difference is 0.3 meV. ", "doubts": ["Some of these results are doubtful; see the notes after them."], "ionisation": {"vertical_ionisation_energy": {"eV": {"ωB97M-V": 10.22, "PBE0-D3(BJ)": 10.03, "r²SCAN-D4": 9.77, "B2GP-PLYP-D3(BJ)": 10.16, "CCSD(T)": 9.95}, "agreement": "They agree on its sign, and span 0.45 eV (4% of ωB97M-V's).", "of_which_eV": {"spin–orbit": 0.0}}, "adiabatic_ionisation_energy": {"eV": {"ωB97M-V": 9.98, "PBE0-D3(BJ)": 9.78, "r²SCAN-D4": 9.53, "B2GP-PLYP-D3(BJ)": 9.92, "CCSD(T)": 9.69}, "agreement": "They agree on its sign, and span 0.45 eV (5% of ωB97M-V's).", "of_which_eV": {"zero-point": 0.03, "spin–orbit": 0.0}}, "the_ion's_relaxation_from_the_neutral's_structure_in_ωB97M-V_eV": -0.28, "the_orbital_that_is_emptied_in_ωB97M-V": {"percent_on": {"Fe 3d": 95}, "rms_radius_Å": 0.9, "without_that_electron_it_is_a": "sextet"}}, "attachment": {"vertical_electron_affinity": {"eV": {"ωB97M-V": 0.7, "PBE0-D3(BJ)": 0.84, "r²SCAN-D4": 1.13, "B2GP-PLYP-D3(BJ)": 0.41, "CCSD(T)": 0.58}, "agreement": "They agree on its sign, and span 0.72 eV (103% of ωB97M-V's).", "of_which_eV": {"spin–orbit": 0.0}}, "adiabatic_electron_affinity": {"eV": {"ωB97M-V": 1.49, "PBE0-D3(BJ)": 1.76, "r²SCAN-D4": 2.17, "B2GP-PLYP-D3(BJ)": 1.28, "CCSD(T)": 1.64}, "agreement": "They agree on its sign, and span 0.89 eV (60% of ωB97M-V's).", "of_which_eV": {"zero-point": 0.0, "spin–orbit": 0.0}}, "anion's_vertical_detachment_energy": {"eV": {"ωB97M-V": 2.47, "PBE0-D3(BJ)": 2.57, "r²SCAN-D4": 2.61, "B2GP-PLYP-D3(BJ)": 2.21, "CCSD(T)": 2.55}, "agreement": "They agree on its sign, and span 0.40 eV (16% of ωB97M-V's).", "of_which_eV": {"spin–orbit": 0.0}}, "the_ion's_relaxation_from_the_neutral's_structure_in_ωB97M-V_eV": -0.79, "the_extra_electron's_orbital_in_the_relaxed_anion_in_ωB97M-V": {"percent_on": {"Fe 3d": 40, "C 2p": 31, "O 2p": 18, "F 2p": 7, "beyond the free atoms' filled and partly filled shells": 4}, "rms_radius_Å": 1.6, "without_that_electron_it_is_a": "quintet"}}, "breaking": {"a_threshold_is": "The least energy that an electron has to bring, for two parts at rest in their lowest forms. An ion can appear later than that, since no barrier or rate of breaking is calculated, and attachment happens only at the molecule's resonances, which aren't calculated either. A negative threshold means that the step gives out energy. To break a bond into neutrals or an ion pair, an electron usually has to excite the molecule first, which can take several eV more than the energy given. Only the breaks that are listed were calculated, and another, such as one within a ligand or the loss of H2 or HX, may need less.", "breaks": [{"parts": [{"species": "FeF(CO)", "name": "carbonylfluoroiron", "spins": {"FeF(CO)": "quartet", "FeF(CO)⁺": "quintet", "FeF(CO)⁻": "triplet"}, "in_ωB97M-V_eV": {"adiabatic ionisation energy": 7.81, "adiabatic electron affinity": 1.26}}, {"species": "F", "name": "fluorine atom", "spins": {"F": "doublet", "F⁺": "triplet", "F⁻": "singlet"}, "in_ωB97M-V_eV": {"adiabatic ionisation energy": 17.43, "adiabatic electron affinity": 3.34}}], "thresholds": [{"bond dissociation energy at 0 K": "FeF2(CO) → FeF(CO) + F", "eV": {"ωB97M-V": 5.01, "PBE0-D3(BJ)": 4.68, "r²SCAN-D4": 4.51, "B2GP-PLYP-D3(BJ)": 4.64, "CCSD(T)": 5.01}, "agreement": "They agree on its sign, and span 0.50 eV (10% of ωB97M-V's).", "of_which_eV": {"zero-point": -0.02, "spin–orbit": 0.0}}, {"dissociative ionisation": "e⁻ + FeF2(CO) → FeF(CO)⁺ + F + 2 e⁻", "eV": {"ωB97M-V": 12.82, "PBE0-D3(BJ)": 12.72, "r²SCAN-D4": 13.0, "B2GP-PLYP-D3(BJ)": 12.76, "CCSD(T)": 12.89}, "agreement": "They agree on its sign, and span 0.28 eV (2% of ωB97M-V's).", "of_which_eV": {"zero-point": -0.03, "spin–orbit": -0.01}, "dissociation_energy_of_FeF2(CO)⁺_into_these_in_ωB97M-V_eV": 2.85}, {"dissociative ionisation": "e⁻ + FeF2(CO) → FeF(CO) + F⁺ + 2 e⁻", "eV": {"ωB97M-V": 22.44, "PBE0-D3(BJ)": 22.11, "r²SCAN-D4": 22.03, "B2GP-PLYP-D3(BJ)": 22.01, "CCSD(T)": 22.33}, "agreement": "They agree on its sign, and span 0.43 eV (2% of ωB97M-V's).", "of_which_eV": {"zero-point": -0.02, "spin–orbit": 0.0}, "dissociation_energy_of_FeF2(CO)⁺_into_these_in_ωB97M-V_eV": 12.46}, {"dissociative attachment": "e⁻ + FeF2(CO) → FeF(CO)⁻ + F", "eV": {"ωB97M-V": 3.75, "PBE0-D3(BJ)": 3.47, "r²SCAN-D4": 3.22, "B2GP-PLYP-D3(BJ)": 3.84, "CCSD(T)": 3.49}, "agreement": "They agree on its sign, and span 0.62 eV (17% of ωB97M-V's).", "of_which_eV": {"zero-point": -0.02, "spin–orbit": 0.0}, "dissociation_energy_of_FeF2(CO)⁻_into_these_in_ωB97M-V_eV": 5.24}, {"dissociative attachment": "e⁻ + FeF2(CO) → FeF(CO) + F⁻", "eV": {"ωB97M-V": 1.67, "PBE0-D3(BJ)": 1.46, "r²SCAN-D4": 1.22, "B2GP-PLYP-D3(BJ)": 1.29, "CCSD(T)": 1.66}, "agreement": "They agree on its sign, and span 0.45 eV (27% of ωB97M-V's).", "of_which_eV": {"zero-point": -0.02, "spin–orbit": 0.0}, "dissociation_energy_of_FeF2(CO)⁻_into_these_in_ωB97M-V_eV": 3.16}, {"ion pair": "e⁻ + FeF2(CO) → FeF(CO)⁺ + F⁻ + e⁻", "eV": {"ωB97M-V": 9.49, "PBE0-D3(BJ)": 9.5, "r²SCAN-D4": 9.72, "B2GP-PLYP-D3(BJ)": 9.41, "CCSD(T)": 9.55}, "agreement": "They agree on its sign, and span 0.31 eV (3% of ωB97M-V's).", "of_which_eV": {"zero-point": -0.03, "spin–orbit": 0.0}}]}, {"parts": [{"species": "FeF2", "name": "iron difluoride", "spins": {"FeF2": "quintet", "FeF2⁺": "sextet", "FeF2⁻": "quartet"}, "in_ωB97M-V_eV": {"adiabatic ionisation energy": 10.96, "adiabatic electron affinity": 1.5}}, {"species": "CO", "name": "carbon monoxide", "spins": {"CO": "singlet", "CO⁺": "doublet"}, "in_ωB97M-V_eV": {"adiabatic ionisation energy": 14.21}, "notes": ["No form of CO⁻ was found that holds its electron and lies less than 1 eV above CO, in ωB97X-D3(BJ) and without zero-point energy."]}], "thresholds": [{"bond dissociation energy at 0 K": "FeF2(CO) → FeF2 + CO", "eV": {"ωB97M-V": 0.41, "PBE0-D3(BJ)": 0.47, "r²SCAN-D4": 0.62, "B2GP-PLYP-D3(BJ)": 0.42, "CCSD(T)": 0.43}, "agreement": "They agree on its sign, and span 0.21 eV (51% of ωB97M-V's).", "of_which_eV": {"zero-point": -0.04, "spin–orbit": 0.0}}, {"dissociative ionisation": "e⁻ + FeF2(CO) → FeF2⁺ + CO + 2 e⁻", "eV": {"ωB97M-V": 11.38, "PBE0-D3(BJ)": 11.23, "r²SCAN-D4": 11.0, "B2GP-PLYP-D3(BJ)": 11.39, "CCSD(T)": 11.16}, "agreement": "They agree on its sign, and span 0.39 eV (3% of ωB97M-V's).", "of_which_eV": {"zero-point": -0.03, "spin–orbit": 0.0}, "dissociation_energy_of_FeF2(CO)⁺_into_these_in_ωB97M-V_eV": 1.4}, {"dissociative ionisation": "e⁻ + FeF2(CO) → FeF2 + CO⁺ + 2 e⁻", "eV": {"ωB97M-V": 14.63, "PBE0-D3(BJ)": 14.44, "r²SCAN-D4": 14.45, "B2GP-PLYP-D3(BJ)": 14.45, "CCSD(T)": 14.43}, "agreement": "They agree on its sign, and span 0.20 eV (1% of ωB97M-V's).", "of_which_eV": {"zero-point": -0.03, "spin–orbit": 0.0}, "dissociation_energy_of_FeF2(CO)⁺_into_these_in_ωB97M-V_eV": 4.65}, {"dissociative attachment": "e⁻ + FeF2(CO) → FeF2⁻ + CO", "eV": {"ωB97M-V": -1.08, "PBE0-D3(BJ)": -0.88, "r²SCAN-D4": -0.91, "B2GP-PLYP-D3(BJ)": -0.8, "CCSD(T)": -0.93}, "agreement": "They agree on its sign, and span 0.28 eV (26% of ωB97M-V's).", "of_which_eV": {"zero-point": -0.05, "spin–orbit": 0.0}, "dissociation_energy_of_FeF2(CO)⁻_into_these_in_ωB97M-V_eV": 0.41}, {"ion pair": "e⁻ + FeF2(CO) → FeF2⁻ + CO⁺ + e⁻", "eV": {"ωB97M-V": 13.13, "PBE0-D3(BJ)": 13.1, "r²SCAN-D4": 12.92, "B2GP-PLYP-D3(BJ)": 13.22, "CCSD(T)": 13.07}, "agreement": "They agree on its sign, and span 0.30 eV (2% of ωB97M-V's).", "of_which_eV": {"zero-point": -0.05, "spin–orbit": 0.0}}]}], "notes": ["In ωB97M-V the lowest dissociative ionisation here is e⁻ + FeF2(CO) → FeF2⁺ + CO + 2 e⁻, at 11.38 eV. It's the lowest in the other methods too.", "In ωB97M-V the lowest dissociative attachment here is e⁻ + FeF2(CO) → FeF2⁻ + CO, at -1.08 eV. It's the lowest in the other methods too."]}, "structures": [{"species": "FeF2(CO)", "spin": "quintet", "⟨S²⟩_in_ωB97M-V": 6.02, "spins_relaxed": ["singlet", "triplet", "quintet"], "starts_relaxed": {"by the learned potential": 46, "by DFT": 17}, "in_ωB97X-D3(BJ)": {"parts": [{"part": "Fe", "count": 1, "Hirshfeld_charge_e": 0.51, "Hirshfeld_spin": 3.67}, {"part": "F", "count": 2, "distances_Å": {"Fe–F": 1.786}, "Hirshfeld_charge_e": -0.34, "Hirshfeld_spin": 0.14}, {"part": "CO", "count": 1, "distances_Å": {"Fe–C": 2.219}, "Hirshfeld_charge_e": 0.18, "Hirshfeld_spin": 0.04}], "angles_degrees": {"C–Fe–F": [99, 100], "F–Fe–F": [161]}, "zero_point_energy_eV": 0.279, "harmonic_wavenumbers_cm⁻¹": "42 113 127 183 204 258 582 706 2288", "atoms_Å": "Fe 0.000 0.000 0.000; F 0.018 1.111 -1.398; F -0.588 -1.068 1.305; C 2.181 -0.165 0.376; O 3.280 -0.248 0.574"}}, {"species": "FeF2(CO)⁺", "spin": "sextet", "⟨S²⟩_in_ωB97M-V": 8.76, "spins_relaxed": ["doublet", "quartet", "sextet"], "electronic_energies_of_other_low_spins_over_this_one_eV": {"quartet": {"ωB97M-V": 0.33, "PBE0-D3(BJ)": 0.34, "r²SCAN-D4": 0.13, "B2GP-PLYP-D3(BJ)": 0.51}}, "starts_relaxed": {"by the learned potential": 40, "by DFT": 15}, "in_ωB97X-D3(BJ)": {"parts": [{"part": "Fe", "count": 1, "Hirshfeld_charge_e": 0.98, "Hirshfeld_spin": 4.22}, {"part": "F", "count": 2, "distances_Å": {"Fe–F": 1.707}, "Hirshfeld_charge_e": -0.16, "Hirshfeld_spin": 0.35}, {"part": "CO", "count": 1, "distances_Å": {"Fe–C": 2.223}, "Hirshfeld_charge_e": 0.35, "Hirshfeld_spin": 0.08}], "angles_degrees": {"C–Fe–F": [113, 114], "F–Fe–F": [133]}, "zero_point_energy_eV": 0.312, "harmonic_wavenumbers_cm⁻¹": "49 59 128 260 279 286 744 846 2387", "atoms_Å": "Fe 0.000 0.000 0.000; F -0.449 1.035 -1.281; F -0.879 -0.761 1.250; C 2.167 -0.490 0.062; O 3.248 -0.742 0.097"}}, {"species": "FeF2(CO)⁻", "spin": "quartet", "⟨S²⟩_in_ωB97M-V": 4.11, "spins_relaxed": ["doublet", "quartet", "sextet"], "starts_relaxed": {"by the learned potential": 54, "by DFT": 17}, "in_ωB97X-D3(BJ)": {"parts": [{"part": "Fe", "count": 1, "Hirshfeld_charge_e": 0.23, "Hirshfeld_spin": 3.25}, {"part": "F", "count": 2, "distances_Å": {"Fe–F": 1.896}, "Hirshfeld_charge_e": -0.45, "Hirshfeld_spin": 0.09}, {"part": "CO", "count": 1, "distances_Å": {"Fe–C": 1.798}, "Hirshfeld_charge_e": -0.33, "Hirshfeld_spin": -0.42}], "angles_degrees": {"C–Fe–F": [122], "F–Fe–F": [117]}, "zero_point_energy_eV": 0.278, "harmonic_wavenumbers_cm⁻¹": "79 107 145 356 368 441 502 524 1960", "atoms_Å": "Fe 0.000 0.000 0.000; F 1.195 1.323 0.645; F 0.392 -1.797 0.462; C -1.435 0.424 -0.997; O -2.369 0.700 -1.648"}}], "notes_on_the_results": {"doubts": ["In ωB97M-V, FeF2(CO)⁻ is a mixture of spins (⟨S²⟩ is 4.11, against 3.75 for a pure quartet), and no energy is corrected for that.", "In the reference determinant of B2GP-PLYP-D3(BJ), FeF(CO) is a mixture of spins (⟨S²⟩ is 4.07, against 3.75 for a pure quartet), which makes B2GP-PLYP-D3(BJ) less sure.", "In ωB97M-V, FeF(CO)⁻ is a mixture of spins (⟨S²⟩ is 2.54, against 2.00 for a pure triplet), and no energy is corrected for that.", "In the reference determinant of CCSD(T), FeF2⁻ is a mixture of spins (⟨S²⟩ is 4.22, against 3.75 for a pure quartet), which makes CCSD(T) and B2GP-PLYP-D3(BJ) less sure.", "In ωB97M-V, FeF2(CO)⁻ at the neutral's structure is a mixture of spins (⟨S²⟩ is 4.14, against 3.75 for a pure quartet), and no energy is corrected for that."]}, "run_times": ["search over shapes, conformers and spins, with the learned potential OrbMol-v2, 2 runs (4 to 5 atoms): 22 to 29 s each on 4 vCPUs (AMD EPYC).", "ωB97X-D3(BJ) relaxations of a neutral species, with its vibrations, and its single points in four functionals and with spin–orbit coupling, and its ions at that structure, its Hartree–Fock orbitals and its dipole in small fields, in PySCF, 5 runs (1 to 5 atoms): 14 to 1,279 s each on 4 vCPUs (AMD EPYC).", "CCSD(T) in a quadruple-zeta basis, in PySCF, 12 runs (4 to 5 atoms): 213 to 1,610 s each on 16 vCPUs (AMD EPYC, Intel Xeon).", "search over the ions' shapes, conformers and spins, with the learned potential OrbMol-v2, 3 runs (3 to 5 atoms): 15 to 40 s each on 4 vCPUs (AMD EPYC, Intel Xeon).", "ωB97X-D3(BJ) relaxations of a cation, with its vibrations, and its single points in four functionals and with spin–orbit coupling, in PySCF, 5 runs (1 to 5 atoms): 10 to 824 s each on 4 vCPUs (AMD EPYC).", "ωB97X-D3(BJ) relaxations of an anion, with its vibrations, and its single points in four functionals and with spin–orbit coupling, in PySCF, 4 runs (1 to 5 atoms): 13 to 1,512 s each on 4 vCPUs (AMD EPYC, Intel Xeon).", "ωB97X-D3(BJ) relaxations of a neutral species, with a single point in ωB97M-V, in PySCF (5 atoms): 87 s on 4 vCPUs (AMD EPYC).", "CCSD(T) in a quadruple-zeta basis, in PySCF, 5 runs (1 to 2 atoms): 7 to 11 s each on 4 vCPUs (AMD EPYC).", "CCSD(T) in a quadruple-zeta basis, in PySCF, 6 runs (3 atoms): 152 to 267 s each on 8 vCPUs (AMD EPYC).", "ωB97X-D3(BJ) relaxations of an anion, in PySCF (2 atoms): 14 s on 4 vCPUs (AMD EPYC)."]}